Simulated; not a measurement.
{"formula": "Ag3AmSe3", "space_group": "R-3", "property": "Bader charges", "method": {"name": "r²SCAN, with Bader's analysis of the density", "program": "our DFT code", "known_error": "In our tests on over 100 crystals, our DFT code's and VASP's mean charges of an element differed by 0.01 e in the median, and by about 0.3 e at most, in perchlorates, where our DFT code's match a calculation with all the electrons."}, "notes": ["A Bader charge is not an oxidation state: in a salt it's usually smaller, and in an alloy it also counts how the atoms share the space.", "Our own script averages the atoms' charges, and gives any maximum of the density on a bond between two like atoms of a non-metal or metalloid to those atoms.", "Electrons between the atoms, as in an electride, count as an atom's unless the density has a maximum there.", "The values leave out spin–orbit coupling.", "The remaining notes are on the crystal's structure and ground state.", "Nearly all the compounds of Am from which the hull is built are copies of like elements' compounds, so a missing competing phase is likelier than usual.", "A partly filled 5f shell has several states in r²SCAN, and a calculation can end in one that is up to 0.1 eV per atom above the lowest, with another gap and another ranking of the magnetic orders. In our tests against measurement, r²SCAN bound trivalent americium too weakly, by about 0.8 eV for each Am atom, and tetravalent by 0.4. So it can make americium divalent where it really isn't.", "The ground state's moments on americium are the spins alone, without the orbital moments that spin–orbit coupling brings. In trivalent americium, the usual kind, the orbital moment cancels the spin, so americium may really have no moment.", "r²SCAN puts the filled 5f levels of americium too high and the empty ones too low, which can close a gap, and then makes its magnetic order unreliable.", "r²SCAN can give a metal moments that are too large, or that the real one lacks, and can choose the wrong order."], "structure": {"cell": {"a": 7.485, "c": 21.057}, "sites": [["Ag", "18f", 0.003, 0.344, 0.3729], ["Am", "6c", 0, 0, 0.1665], ["Se", "18f", 0.0008, 0.6658, 0.4245]], "relaxed_in": "r²SCAN", "starting_structure": "a guess, made by putting other elements into another crystal's structure, with its cell estimated from like compounds, by learned potentials and a fit to DFT's volumes"}, "values": {"mean_charges_e": {"Ag": 0.29, "Am": 1.57, "Se": -0.81}, "mean_basin_volumes_Å3": {"Ag": 20.7, "Am": 21.2, "Se": 28.7}}, "ground_state": {"method": "r²SCAN", "program": "our DFT code", "energy_above_hull_meV_per_atom": 6, "magnetic_order": "ferromagnetic"}, "notes_on_the_results": {"notes": ["The remaining notes are on the crystal's structure and ground state.", "Spin–orbit coupling takes the ground state's density of states at the Fermi level from 0.45 to 0.55 per eV per atom."]}, "run_times": {"this_property": ["Our DFT code, r²SCAN single point with Bader charges (14 atoms, 392 k-points, spin-polarised): 3.9 min on 16 vCPUs (Intel Xeon)."]}}